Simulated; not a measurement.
{"formula": "SrLa8Ir4", "space_group": "C2/m", "property": "Bader charges", "method": {"name": "r²SCAN, with Bader's analysis of the density", "program": "our DFT code", "known_error": "In our tests on over 100 crystals, our DFT code's and VASP's mean charges of an element differed by 0.01 e in the median, and by about 0.3 e at most, in perchlorates, where our DFT code's match a calculation with all the electrons."}, "notes": ["Sites are numbered by element in the order of the structure's list, and are given only where an element's atoms differ by 0.05 e or more.", "A Bader charge is not an oxidation state: in a salt it's usually smaller, and in an alloy it also counts how the atoms share the space.", "Our own script averages the atoms' charges, and gives any maximum of the density on a bond between two like atoms of a non-metal or metalloid to those atoms.", "Electrons between the atoms, as in an electride, count as an atom's unless the density has a maximum there.", "The values leave out spin–orbit coupling."], "structure": {"cell": {"a": 20.738, "b": 4.298, "c": 14.174, "beta": 132.36}, "sites": [["Sr", "2a", 0, 0, 0], ["La", "4i", 0.0428, 0, 0.7312], ["La", "4i", 0.2882, 0, 0.9316], ["La", "4i", 0.3356, 0, 0.6491], ["La", "4i", 0.3591, 0, 0.4039], ["Ir", "4i", 0.146, 0, 0.4664], ["Ir", "4i", 0.3364, 0, 0.1786]], "relaxed_in": "r²SCAN", "starting_structure": "a calculated one from the Alexandria database"}, "values": {"mean_charges_e": {"Sr": 0.42, "La": 1.04, "Ir": -2.18}, "charges_of_unlike_sites_e": {"La1": 1.1, "La2": 0.96, "La3": 0.93, "La4": 1.17}, "mean_basin_volumes_Å3": {"Sr": 46.6, "La": 33.6, "Ir": 37.8}}, "ground_state": {"method": "r²SCAN", "program": "our DFT code", "energy_above_hull_meV_per_atom": 5, "magnetic_order": "none"}, "run_times": {"this_property": ["Our DFT code, r²SCAN single point with Bader charges (13 atoms, 192 k-points): 27 s on 16 vCPUs (AMD EPYC)."]}}